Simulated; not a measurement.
{"step": "RhCl(PF3)2* + H* → Rh(PF3)2* + HCl*", "face": "Rh(100)", "about": "Part of a network of reactions for the thermal atomic layer deposition of Rh on itself. The slab was cut from the crystal at rev-vdW-DF2's lattice (a = 3.811 Å), and is 7.6 Å thick, with its lowest 60% of atoms held. In rev-vdW-DF2 its surface energy is 14% above that of the lowest face that was tried, (111). In rev-vdW-DF2's tests of this slab with Cl, CO and an adatom, a finer k-mesh than the energies' moved an energy of adsorption by up to 0.01 eV (0.6%), a wider cell (where the site was the same) by 0.007 eV (0.4%), and more held layers by 0.02 eV (1.1%), where the percentages are of those energies' mean size.", "method": "Plane-wave PAW DFT in our DFT code. rev-vdW-DF2 made the structures and vibrations, from starts that learned potentials proposed, and r²SCAN+rVV10, optB88-vdW and RPBE are single points on those structures. optB88-vdW is close kin to rev-vdW-DF2, so their agreement shows little, and RPBE has no dispersion, so it binds large fragments too weakly. A star marks what is adsorbed. Each fragment is alone in its cell on a clean face, where a film that grows is crowded and rough. Energies are electronic, with no zero-point energy unless they say so. The slab is Rh125, with its lowest 75 atoms held, in a cell of 1.82 nm² by 25 Å, with a dipole correction. Its k-mesh is 2×2 shifted for structures and 3×3 shifted for energies, which are extrapolated from a Gaussian smearing of 0.2 eV. Each energy had a search for lower electronic states. rev-vdW-DF2's also tested for a magnet, and the other methods have spin only where it found one. Reactants and products are each at their lowest found, and apart, from runs that aren't among those timed here. For a metal complex that any cycle doses, a whole silane, H2, O2, O3 and N2O, that is only among the forms in which it lands from the gas.", "search": "The learned potential PET-MAD began 36 scans and 80 guesses with the bonds half made, and refined the lowest.", "known_errors": ["Against 9 binding energies of H, O and small molecules on Ru, Rh and Ir, derived from measurements, the mean absolute error was 0.33 eV (29% of the mean size) in rev-vdW-DF2, 0.49 (43%) in r²SCAN+rVV10, 0.33 (29%) in optB88-vdW and 0.29 (25%) in RPBE. In rev-vdW-DF2, all of them were too strong. RPBE's error is mostly that of NH₃ and two alkanes, which it binds too weakly or not at all. In rev-vdW-DF2, 7 differences between them of over 0.2 eV (0.61 on average) were 25% off, and 100% had the right sign. So rev-vdW-DF2 missed our pass mark (0.2 eV and 25%, with differences under 50% off and 85% right in sign). Trends between faces are barely tested. No measured case had a halogen, a precursor or a large ligand, or was on Mo or a compound.", "In all 26 whole reactions that were checked against tabulated enthalpies (of metal halides, carbonyls and RuO₄), all four methods put the way from the gaseous precursor to the film too far uphill, by a mean 1.6 to 1.9 eV a molecule (47% to 57% of the mean size). Their spread doesn't show this error, and how it's shared among the steps is unknown.", "A random 162 steps were searched again on PET-MAD alone, about three times as hard and from another seed. In rev-vdW-DF2 its top was over 0.1 eV lower (about 14% of a typical barrier) in 24, and that much higher in 11. Only 10 of the lower ones were converged saddles that lead to the products, and those were at most 0.5 eV lower.", "As a test of the program alone, VASP made r²SCAN+rVV10 single points on the same structures for 1099 steps of smaller fragments without spin. Its barriers differed from our DFT code's by a mean 0.004 eV (0.6% of their mean size), and by at most 0.03."], "outcome": "Its barrier is unknown, which doesn't show that the step is slow. The search with the potential found no path from these reactants to these products.", "notes": ["HCl* has no energy, as it relaxed to Cl* + H*.", "Whatever has over nine atoms other than H is in a wider cell than the rest. Each energy is taken against its own cell's clean slab."], "doubts": ["Some of these results are doubtful; see the notes after them."], "notes_on_the_results": {"doubts": ["RhCl(PF3)2* is 0.17 eV higher in rev-vdW-DF2 in the lowest pose found with no bond past the usual limit.", "Rh(PF3)2* has a ligand that touches its Rh only by another atom than the usual P, which is 3.09 Å away.", "Rh(PF3)2* has a ligand that touches its Rh only by another atom than the usual P, which is 3.09 Å away."]}, "run_times": ["a search for a fragment's poses with the learned potential PET-MAD (135 atoms): 3,887 s on 16 vCPUs (Intel Xeon).", "a search for a step's saddles with the learned potential PET-MAD (136 atoms): 4,727 s on 16 vCPUs (Intel Xeon)."]}